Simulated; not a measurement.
{"formula": "CaLa4Zn5", "space_group": "P4/mmm", "property": "plasma frequency and Fermi velocity", "method": {"name": "r²SCAN", "program": "The DFT code and BoltzTraP2 26.3.1", "known_error": "In our tests on 28 metals, its plasma frequencies missed the measured ones by 13% in the median and were mostly too high, most of all in the magnets Fe and FeSn, at 1.7 and 2.6 times the measured."}, "notes": ["BoltzTraP2 interpolated the bands from 220 irreducible k-points. The sums over the Fermi surface are at 300 K, without spin–orbit coupling. The plasma frequency is Drude's, unscreened. All electrons are taken to have one mean free path λ, which isn't calculated. Correlations that make electrons heavier are left out.", "These are the figures of the magnetic order that is given, and can change much with that order."], "caution": "The crystal's structure or ground state is in some doubt; see the notes after the results.", "values": {"plasma_frequency_eV": 3.65, "rms_fermi_velocity_1e5_m_per_s": 4.13, "resistivity_times_mean_free_path_1e-16_ohm_m2": 17.7, "lowest_plasma_frequency_eV": 3.23, "highest_plasma_frequency_eV": 3.84, "resistivity_times_mean_free_path_along_best_axis_1e-16_ohm_m2": 15.5, "resistivity_times_mean_free_path_along_worst_axis_1e-16_ohm_m2": 24.7, "spin_polarisation_of_current_percent": 0}, "structure": {"cell": {"a": 3.737, "c": 18.68}, "sites": [["Ca", "1a", 0, 0, 0], ["La", "2g", 0, 0, 0.1981], ["La", "2g", 0, 0, 0.3983], ["Zn", "1d", 0.5, 0.5, 0.5], ["Zn", "2h", 0.5, 0.5, 0.0981], ["Zn", "2h", 0.5, 0.5, 0.299]], "relaxed_in": "r²SCAN", "starting_structure": "a calculated one from the Alexandria database"}, "ground_state": {"method": "r²SCAN", "program": "dft", "energy_above_hull_meV_per_atom": 13, "magnetic_order": "ferrimagnetic", "kind_of_order_is_decided_in_this_method": false}, "notes_on_the_results": {"notes": ["The plasma frequency is 3.84 eV in the ab plane and 3.23 along c, with a root mean square of 3.65.", "The resistivity times λ is 15.5 × 10⁻¹⁶ Ω m² in the ab plane and 24.7 along c, with a harmonic mean of 17.7.", "The mean plasma frequency is 2.58 eV for the spin of the positive moments and 2.58 eV for the spin of the negative moments, which add in squares. In these sums the two spins have 0.38 and 0.40 states per eV and atom, with root-mean-square velocities of 4.19 and 4.06 × 10⁵ m/s. With one relaxation time, the current's spin polarisation is 0%.", "The remaining notes are on the crystal's structure and ground state.", "The magnetic order is undecided, since the lowest states are too close to rank with confidence. DFT often gives a metal weak moments that the real one lacks, so this one's may not be real."]}, "run_times": {"this_property": ["r²SCAN single point with band energies, 5 runs (10 atoms, 507 k-points, spin-polarised): from 28 s (bands at 45 k-points) to 51 s (bands at 320 k-points) on 16 vCPUs (AMD EPYC), summing to 3.1 min.", "BoltzTraP2, band interpolation and Boltzmann transport, 3 runs (10 atoms, 20 bands): from 9 s (45 irreducible k-points) to 11 s (100 irreducible k-points) on 4 vCPUs (AMD EPYC), summing to 30 s.", "Together these used 52 vCPU-minutes."]}}